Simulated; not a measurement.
{"formula": "CsPaH2F8", "space_group": "P-3", "property": "effective masses", "method": {"name": "r²SCAN without spin–orbit coupling or phonons, as the bare bands' conductivity masses, averaged over each edge's carriers at 300 K", "program": "The DFT code and BoltzTraP2 26.3.1"}, "notes": ["A carrier's mass is the harmonic mean over directions.", "The distance to the next band is the least at one k-point, among the states within 0.1 eV of the edge.", "A density-of-states mass gives the effective density of states at 300 K, and can lie under the conductivity mass where a band isn't parabolic.", "Values are capped at 50 mₑ. A heavier mass is only rough, and the interpolation's noise can make it far too light.", "In reality an actinide's 5f bands are much changed by spin–orbit coupling and by correlation, which are left out, so the figures for any edge that is made of them are only a rough guide.", "Coordinates of k are in the reciprocal axes of the conventional cell.", "The remaining notes are on the crystal's structure and ground state.", "Few compounds of Pa have been made, so a missing competing phase is likelier than usual.", "Where empty 5f levels set the gap, that in r²SCAN can be far narrower than a hybrid functional's, and we haven't tested it against measurement.", "With spin–orbit coupling a gap in r²SCAN is usually too narrow, so it needn't be nearer the real one than the gap without."], "caution": "Some of these results are doubtful; see the notes after them.", "values": {"electron_mass_mₑ": "over 50", "electron_masses_by_direction_mₑ": {"in the ab plane": "over 50", "along c": "over 50"}, "electron_density_of_states_mass_mₑ": 36, "effective_density_of_conduction_states_at_300_K_per_cm3": 5.5e+21, "conduction_bottom_at": "near k = (0.67, −0.33, 0.42)", "distance_to_the_next_conduction_band_eV": 0.46, "hole_mass_mₑ": 15, "hole_masses_by_direction_mₑ": {"in the ab plane": 11, "along c": 48}, "hole_density_of_states_mass_mₑ": 23, "effective_density_of_valence_states_at_300_K_per_cm3": 2.8e+21, "valence_top_at": "M", "distance_to_the_next_valence_band_eV": 0.12}, "structure": {"cell": {"a": 5.214, "c": 8.421}, "sites": [["Cs", "1a", 0, 0, 0], ["Pa", "1b", 0, 0, 0.5], ["H", "2d", "1/3", "2/3", 0.2068], ["F", "2d", "1/3", "2/3", 0.0948], ["F", "6g", 0.0222, 0.3299, 0.347]], "relaxed_in": "r²SCAN", "starting_structure": "a calculated one from the Alexandria database"}, "ground_state": {"method": "r²SCAN", "program": "dft", "energy_above_hull_meV_per_atom": 49, "magnetic_order": "none"}, "notes_on_the_results": {"notes": ["Electrons, whose edge lies at a point near k = (0.67, −0.33, 0.42): 130 mₑ in the ab plane and 470 along c, with a harmonic mean of 170. Their density-of-states mass, with all bands and valleys, is 36.2 mₑ. At the edge's own wavevector, the next band lies 0.55 eV higher. Among the states within 0.1 eV of the edge, that vertical distance falls to about 0.46 eV."], "on_the_method": {"known_error": "We have no test on bands as narrow as its electrons' and holes', whose masses depend strongly on the functional, and whose real carriers often hop as small polarons."}}, "run_times": {"this_property": ["r²SCAN single point with band energies, 2 runs (12 atoms, 48 k-points): 8 s (bands at 2 k-points) and 12 s (bands at 52 k-points) on 4 vCPUs (Intel Xeon).", "r²SCAN single point with band energies, 3 runs (12 atoms, 48 k-points): from 9 s (bands at 298 k-points) to 20 s (bands at 320 k-points) on 16 vCPUs (Intel Xeon), summing to 39 s.", "BoltzTraP2, band interpolation and Boltzmann transport (12 atoms, 4 bands, 310 irreducible k-points): 4 s on 4 vCPUs (Intel Xeon).", "Together these used 12 vCPU-minutes."]}}